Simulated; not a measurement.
{"formula": "NaTlCl2", "space_group": "R-3m", "property": "refractive index and optical absorption", "method": {"name": "r²SCAN+rVV10 by independent particles, moved to HSE06's gap, without excitons, local fields, phonons or spin–orbit coupling", "program": "dft", "known_error": "In our tests on 54 crystals with direct gaps over 1.2 eV, it missed the refractive index measured below the gap by 3% on average, while Abbe numbers were about a quarter too high, and absorption near the edge was often only half the measured."}, "notes": ["The onsets share the error of HSE06's gap. In our tests on ten halides of Tl or Pb, HSE06 without spin–orbit coupling missed the measured gap by 0.3 eV on average, either way.", "In our tests on five halides of Tl or Pb, HSE06's gap with the coupling was 0.4 to 1.0 eV narrower than the measured one.", "Coordinates of k are in the reciprocal axes of the conventional cell.", "The remaining notes are on the crystal's structure and ground state.", "Without spin–orbit coupling, the gap in r²SCAN+rVV10 of a halide of Tl or Pb is typically about 10% too narrow.", "With spin–orbit coupling a gap in r²SCAN+rVV10 is usually too narrow, so it needn't be nearer the real one than the gap without."], "caution": "Some of these results are doubtful; see the notes after them.", "structure": {"cell": {"a": 4.098, "c": 21.768}, "sites": [["Na", "3a", 0, 0, 0], ["Tl", "3b", 0, 0, 0.5], ["Cl", "6c", 0, 0, 0.2633]], "relaxed_in": "r²SCAN+rVV10", "starting_structure": "a calculated one from the Alexandria database"}, "values": {"refractive_index_at_long_wavelengths": 1.9, "electronic_permittivity": 3.61, "refractive_index_at_589_nm": 1.95, "refractive_index_at_589_nm_by_polarisation": {"across c": 1.94, "along c": 1.99}, "birefringence_at_long_wavelengths": 0.053, "birefringence_at_589_nm": 0.058, "abbe_number": 23, "onset_of_direct_absorption_at_1_per_μm_eV": 4.62, "onset_above_band_gap_eV": 0.8, "onset_of_direct_absorption_at_10_per_μm_eV": 4.69, "direct_absorption_at_589_nm_per_μm": 0, "efficiency_of_an_ideal_solar_cell_0.5_μm_thick_by_direct_absorption_percent": 0.0}, "ground_state": {"method": "r²SCAN+rVV10", "program": "dft", "energy_above_hull_meV_per_atom": 34, "magnetic_order": "none"}, "notes_on_the_results": {"notes": ["Every transition is moved up by 0.53 eV, which makes the least direct gap 4.56 eV, as in HSE06. The band gap in HSE06 is 3.82 eV, and without phonons nothing is absorbed between the two.", "The transition across r²SCAN+rVV10's least direct gap, at the zone-boundary point k = (0, 0, 1.5), is allowed: its Kane energy 2|p|²/m is 2.70 eV, as a mean over polarisations (0.00 across c and 8.1 along c).", "The polarisations' onsets lie close together: their spread, from where one reaches 1 per μm to where all do, is 0.05 eV.", "Up to 12 eV, the mean ε₂, smoothed by 0.1 eV, has peaks of 5.2 at 7.6 eV, 3.8 at 9.9 eV, 2.9 at 11.0 eV and 3.0 at 11.7 eV.", "Spin–orbit coupling, which is left out, narrows the least direct gap by 0.15 eV, and may move the onsets by as much."]}, "run_times": {"this_property": ["HSE06 single point with band energies (4 atoms, 49 k-points, bands at 5 k-points): 9 s on 16 vCPUs (Intel Xeon).", "r²SCAN+rVV10 single point with independent-particle optics (4 atoms, 196 k-points, 38 bands, k·p interpolation between the k-points): 19 s on 4 vCPUs (Intel Xeon).", "r²SCAN+rVV10 single point with independent-particle optics (4 atoms, 196 k-points, 1 k-point for the optics, 11 empty bands): 12 s on 4 vCPUs (Intel Xeon).", "Together these used 4.5 vCPU-minutes."]}}